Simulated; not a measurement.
{"formula": "Rh2NbSn", "space_group": "I4/mmm", "property": "orbital make-up of the electronic states", "method": {"name": "r²SCAN, with Löwdin's projections of the states", "program": "our DFT code", "known_error": "In our tests on 61 crystals, our DFT code and VASP agreed within 0.05 eV on a centre and 1 point on a share nine times in ten, but another choice of orbitals often changes a share by 10 to 60% of itself, and typically moves a centre by 0.1 eV, or by 0.3 for an early metal's d and 0.7 for a metal's p."}, "notes": ["Our DFT code projects the states on free atoms' orbitals, made orthogonal by Löwdin's method, and our own script averages over energy, so counts and shares are approximate.", "A shell's centre is the mean energy of the middle 80% of its filled states, over all its element's atoms, and its marks are the means around their 10% and 90% points. Its count includes its share of the bonds, so a formally empty shell has one too.", "Energies are from the Fermi level, and states are counted down to −12 eV, or −17 for Nb 4d, Sn 5s and Sn 5p. A shell may have gaps between its marks, so its centre is a mean and needn't be a level. Weight in a distant band can pull a mark far out, and the centre too.", "Densities of states are of both spins, and are converged to about 5%, except beside narrow peaks and in dips. Those at the Fermi level are averaged over about 0.1 eV, so beside a steep edge they take in its tail.", "The rest of the states lies in shells that aren't named, such as most elements' outer s, or in no orbital, as between the atoms. Most metals' empty p shells aren't projected on, so their neighbours' counts and shares take in part of that weight.", "These states are calculated without spin–orbit coupling, which would split Sn 5p."], "caution": "The crystal's structure or ground state is in some doubt; see the notes after the results.", "structure": {"cell": {"a": 4.111, "c": 7.633}, "sites": [["Rh", "4d", 0, 0.5, 0.25], ["Nb", "2a", 0, 0, 0], ["Sn", "2b", 0, 0, 0.5]], "relaxed_in": "r²SCAN", "starting_structure": "a calculated one, made by putting other elements into a structure from the Materials Project or the Crystallography Open Database and relaxing it with the learned potential PET-OMat"}, "values": {"filled_shells": {"Rh 4d": {"electrons_per_atom": 8.4, "centre_eV": -3.17, "lower_mark_eV": -5.1, "upper_mark_eV": -1.4}, "Nb 4d": {"electrons_per_atom": 4.1, "centre_eV": -3.23, "lower_mark_eV": -6.1, "upper_mark_eV": -0.6}, "Sn 5s": {"electrons_per_atom": 1.2, "centre_eV": -9.11, "lower_mark_eV": -10.1, "upper_mark_eV": -4.4}, "Sn 5p": {"electrons_per_atom": 2.8, "centre_eV": -4.36, "lower_mark_eV": -6.2, "upper_mark_eV": -1.4}}, "states_at_the_fermi_level_per_eV_per_atom": 0.56, "mean_states_per_eV_per_atom_in_ranges_from_the_fermi_level": {"−1.5 to 0 eV": 0.47, "−0.3 to 0 eV": 0.52, "0 to 0.3 eV": 0.62, "0 to 1.5 eV": 0.87}, "shares_at_the_fermi_level_percent": {"Rh 4d": 49, "Nb 4d": 39, "Sn 5p": 9, "the rest": 3}, "states_at_the_fermi_level_per_eV_per_atom_of_its_element": {"Rh 4d": 0.55, "Nb 4d": 0.88, "Sn 5s": 0.007, "Sn 5p": 0.2}}, "ground_state": {"method": "r²SCAN", "program": "our DFT code", "energy_above_hull_meV_per_atom": 65, "magnetic_order": "ferromagnetic", "kind_of_order_is_decided_in_this_method": false}, "notes_on_the_results": {"notes": ["Within 1.5 eV of the Fermi level the density of states, per eV and atom and averaged over about 0.1 eV, is highest (1.58) at +0.75 eV. It stays above half of that from +0.43 to +1.03 eV. Within 1.5 eV of the Fermi level it is lowest (0.29) at −0.70 eV.", "The remaining notes are on the crystal's structure and ground state.", "The magnetic order is undecided, since the lowest states are too close to rank with confidence. DFT often gives a metal weak moments that the real one lacks, so this one's may not be real."]}, "run_times": {"this_property": ["Our DFT code, r²SCAN single point with density of states (4 atoms, 10×10×10 k-mesh, 18×18×18 k-mesh for the density of states, spin-polarised): 23 s on 16 vCPUs (AMD EPYC)."]}}